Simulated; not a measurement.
{"formula": "C13H9CdNO4", "space_group": "C2/c", "property": "Bader charges", "method": {"name": "r²SCAN+rVV10, with Bader's analysis of the density", "program": "our DFT code", "known_error": "In our tests on over 100 crystals, our DFT code's and VASP's mean charges of an element differed by 0.01 e in the median, and by about 0.3 e at most, in perchlorates, where our DFT code's match a calculation with all the electrons."}, "notes": ["Sites are numbered by element in the order of the structure's list, and are given only where an element's atoms differ by 0.05 e or more.", "A Bader charge is not an oxidation state: in a salt it's usually smaller, and in an alloy it also counts how the atoms share the space.", "Our own script averages the atoms' charges, and gives any maximum of the density on a bond between two like atoms of a non-metal or metalloid to those atoms.", "The remaining notes are on the crystal's structure and ground state.", "The gap in r²SCAN+rVV10 is typically 20 to 30% too narrow, by our tests."], "caution": "The crystal's structure or ground state is in some doubt; see the notes after the results.", "values": {"mean_charges_e": {"N": -1.34, "H": 0.09, "Cd": 1.37, "C": 0.32, "O": -1.25}, "charges_of_unlike_sites_e": {"C1": -0.04, "C2": 0.52, "C3": -0.02, "C4": 1.68, "C5": -0.03, "C6": -0.02, "C7": -0.03}, "mean_basin_volumes_Å3": {"N": 12.5, "H": 6.4, "Cd": 14.9, "C": 10.1, "O": 16.1}}, "structure": {"cell": {"a": 16.507, "b": 10.045, "c": 7.726, "beta": 108.61}, "sites": [["N", "4e", 0, 0.2083, 0.25], ["H", "4e", 0, 0.5928, 0.25], ["H", "8f", 0.0896, 0.2171, 0.1151], ["H", "8f", 0.0954, 0.4641, 0.1147], ["H", "8f", 0.189, 0.3706, 0.7092], ["H", "8f", 0.2063, 0.0168, 0.4168], ["Cd", "4e", 0, 0.9804, 0.25], ["C", "4e", 0, 0.4847, 0.25], ["C", "8f", 0.0504, 0.2761, 0.1752], ["C", "8f", 0.0531, 0.4139, 0.1754], ["C", "8f", 0.1239, 0.125, 0.631], ["C", "8f", 0.1911, 0.1882, 0.5679], ["C", "8f", 0.2159, 0.3193, 0.6169], ["C", "8f", 0.2259, 0.1188, 0.4519], ["O", "8f", 0.0943, 0.012, 0.565], ["O", "8f", 0.0973, 0.1841, 0.746]], "relaxed_in": "r²SCAN+rVV10", "starting_structure": "a measured one from the Crystallography Open Database"}, "ground_state": {"method": "r²SCAN+rVV10", "program": "our DFT code", "energy_above_hull_meV_per_atom": 181, "magnetic_order": "none"}, "notes_on_the_results": {"notes": ["The basins leave out 7% of the cell, where the density is under 0.001 electrons per bohr³.", "The remaining notes are on the crystal's structure and ground state.", "Its volume ends 6% smaller than in the measured structure from which it began."]}, "run_times": {"this_property": ["Our DFT code, r²SCAN+rVV10 single point with Bader charges (56 atoms, 72 k-points): 27 s on 16 vCPUs (AMD EPYC)."]}}